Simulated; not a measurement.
{"formula": "K2MoO2(P2O7)", "space_group": "C2/c", "property": "Bader charges", "method": {"name": "r²SCAN, with Bader's analysis of the density", "program": "our DFT code", "known_error": "In our tests on over 100 crystals, our DFT code's and VASP's mean charges of an element differed by 0.01 e in the median, and by about 0.3 e at most, in perchlorates, where our DFT code's match a calculation with all the electrons."}, "notes": ["Sites are numbered by element in the order of the structure's list, and are given only where an element's atoms differ by 0.05 e or more.", "A Bader charge is not an oxidation state: in a salt it's usually smaller, and in an alloy it also counts how the atoms share the space.", "Our own script averages the atoms' charges, and gives any maximum of the density on a bond between two like atoms of a non-metal or metalloid to those atoms.", "The remaining notes are on the crystal's structure and ground state.", "In a wide-gap oxide of Ti, V, Nb, Ta, Mo or W, the gap in r²SCAN is typically 0 to 15% below the measured edge of absorption, by our tests."], "structure": {"cell": {"a": 13.75, "b": 8.017, "c": 15.513, "beta": 98.81}, "sites": [["K", "8f", 0.1431, 0.0838, 0.4755], ["K", "8f", 0.1458, 0.1634, 0.7381], ["Mo", "8f", 0.1155, 0.3546, 0.136], ["P", "8f", 0.0375, 0.3018, 0.9237], ["P", "8f", 0.1289, 0.4182, 0.3448], ["O", "8f", 0.0267, 0.1493, 0.8681], ["O", "8f", 0.0369, 0.3201, 0.3552], ["O", "8f", 0.0533, 0.4113, 0.5824], ["O", "8f", 0.0723, 0.2496, 0.0198], ["O", "8f", 0.1227, 0.4823, 0.2493], ["O", "8f", 0.1276, 0.4109, 0.8994], ["O", "8f", 0.148, 0.1719, 0.1884], ["O", "8f", 0.2229, 0.3327, 0.379], ["O", "8f", 0.2251, 0.4271, 0.1121]], "relaxed_in": "r²SCAN", "starting_structure": "a measured one from the Crystallography Open Database"}, "values": {"mean_charges_e": {"K": 0.9, "Mo": 2.85, "P": 3.87, "O": -1.38}, "charges_of_unlike_sites_e": {"O1": -1.56, "O2": -1.51, "O3": -1.52, "O4": -1.45, "O5": -1.46, "O6": -1.61, "O7": -0.85, "O8": -1.55, "O9": -0.87}, "mean_basin_volumes_Å3": {"K": 20.3, "Mo": 9.0, "P": 2.8, "O": 17.0}}, "ground_state": {"method": "r²SCAN", "program": "our DFT code", "energy_above_hull_meV_per_atom": 0, "magnetic_order": "none"}, "run_times": {"this_property": ["Our DFT code, r²SCAN single point with Bader charges (56 atoms, 50 k-points): 61 s on 16 vCPUs (AMD EPYC)."]}}